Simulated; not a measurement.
{"formula": "C26H38N6Ni", "space_group": "C2/m", "property": "relaxed structure and formation energy", "method": {"name": "r²SCAN+rVV10", "program": "dft", "known_error": "On molecular and organic crystals with hydrogen in our tests, none with a Hubbard U, it put 14 formation energies 0.1 eV per atom below their measured enthalpies, and made volumes 5% too small, on average. Its competing phases and elements may have used any of our builds. Put on one zero, their energies agreed within 0.13 meV per atom in nine of ten, but about one magnetic run in fifty ended in another state."}, "notes": ["The hull is built from a list of measured and predicted phases of these elements, in the same method. Most of those were relaxed by a learned potential and then loosely by DFT, which in a few left the potential's cell as it was.", "In our tests the cohesive energies of 22 transition metals missed by 0.4 eV per atom on average, and a compound carries its elements' errors in proportion.", "The formation energy leaves out zero-point energy, which matters with so much hydrogen.", "The cohesive energy is relative to free atoms, and not to free molecules.", "An organic compound can lie far above the hull and still keep, since its bonds change only over high barriers.", "The groups are judged by their atoms' distances, and leave out bonds to metals.", "A label such as N1 counts that element's sites, in the structure's order.", "Our list of phases has no other structure of this formula, so none was compared.", "In a crystal of molecules, the gap in r²SCAN+rVV10 was typically 35 to 45% narrower than by G₀W₀ in our tests."], "values": {"formation_energy_eV_per_atom": -0.075, "energy_above_hull_meV_per_atom": 139, "cohesive_energy_eV_per_atom": 4.62, "band_gap_eV": 3.68, "gap_is_direct": true, "least_direct_gap_eV": 3.68, "density_g_per_cm3": 1.3, "volume_Å3_per_atom": 8.9, "magnetic_order": "none", "covalent_groups_of_non_metals_per_formula_unit": {"CN": 2, "C9H16N2": 2, "C6H6": 1}, "dimensions_of_bonding": 0, "is_polar": false, "nearest_neighbours_Å": {"H–C": 1.08, "N–C": 1.17, "Ni–C": 1.83}, "neighbours": {"N1": "1 C at 1.17 Å", "N2": "3 C (1 at 1.35, 1 at 1.38 and 1 at 1.47 Å)", "H1, H2, H3, H4, H5, H6, H7, H8, H9, H10 and H11": "1 C at 1.08 to 1.09 Å", "Ni": "4 C (2 at 1.83 and 2 at 1.89 Å) [NiC₄ square]", "C1": "2 N at 1.35 Å (105° apart) and 1 Ni at 1.89 Å", "C2": "1 N at 1.17 Å and 1 Ni at 1.83 Å (N–C–Ni 180°)", "C3, C4 and C5": "1 H at 1.08 to 1.09 Å and 2 C at 1.39 Å (C–C–C 120 to 121°)", "C6": "1 H at 1.08 Å, 1 C at 1.35 Å and 1 N at 1.38 Å (C–C–N 107°)", "C7 and C9": "3 H at 1.09 Å and 1 C at 1.52 Å", "C8": "1 H at 1.09 Å, 1 N at 1.47 Å and 2 C at 1.52 Å"}, "lowest_mixture_of_other_formulas": [{"formula": "CH4", "space_group": "I-43m", "share_of_atoms": 0.352, "formation_energy_eV_per_atom": -0.258, "structure_is_from": "the Materials Project"}, {"formula": "NH3", "space_group": "P2_13", "share_of_atoms": 0.338, "formation_energy_eV_per_atom": -0.365, "structure_is_from": "the Materials Project"}, {"formula": "C", "share_of_atoms": 0.296}, {"formula": "Ni", "share_of_atoms": 0.014}], "energy_above_that_mixture_meV_per_atom": 139}, "structure": {"cell": {"a": 10.996, "b": 12.707, "c": 9.148, "beta": 98.69}, "sites": [["N", "4i", 0.2359, 0, 0.8727], ["N", "8j", 0.0718, 0.2132, 0.0935], ["H", "4i", 0.2765, 0, 0.4107], ["H", "4i", 0.3516, 0, 0.6791], ["H", "4i", 0.4233, 0, 0.2306], ["H", "8j", 0.0063, 0.1234, 0.3351], ["H", "8j", 0.0612, 0.2521, 0.384], ["H", "8j", 0.0949, 0.3817, 0.1174], ["H", "8j", 0.1488, 0.1414, 0.4529], ["H", "8j", 0.1797, 0.0955, 0.1936], ["H", "8j", 0.1645, 0.2924, 0.6606], ["H", "8j", 0.1838, 0.2541, 0.8487], ["H", "8j", 0.2516, 0.3227, 0.281], ["Ni", "2a", 0, 0, 0], ["C", "4g", 0, 0.1486, 0], ["C", "4i", 0.144, 0, 0.9219], ["C", "4i", 0.3746, 0, 0.4497], ["C", "4i", 0.4168, 0, 0.6011], ["C", "4i", 0.4572, 0, 0.3485], ["C", "8j", 0.0451, 0.3175, 0.0593], ["C", "8j", 0.0886, 0.1726, 0.3569], ["C", "8j", 0.1559, 0.1756, 0.2232], ["C", "8j", 0.2286, 0.2577, 0.7503]], "relaxed_in": "r²SCAN+rVV10", "before_relaxation": {"source": "a measured one from the Crystallography Open Database", "space_group": "C2/m", "cell": {"a": 11.34, "b": 13.155, "c": 9.384, "beta": 98.12}, "sites": [["N", "4i", 0.2376, 0, 0.8882], ["N", "8j", 0.0665, 0.2077, 0.0934], ["H", "4i", 0.2987, 0, 0.4172], ["H", "4i", 0.3632, 0, 0.6615], ["H", "4i", 0.4338, 0, 0.2573], ["H", "8j", 0.012, 0.1362, 0.3359], ["H", "8j", 0.0641, 0.2465, 0.3707], ["H", "8j", 0.0761, 0.3661, 0.1077], ["H", "8j", 0.1364, 0.1499, 0.4346], ["H", "8j", 0.1675, 0.1002, 0.2039], ["H", "8j", 0.1843, 0.2939, 0.6801], ["H", "8j", 0.2015, 0.2706, 0.8474], ["H", "8j", 0.2439, 0.3037, 0.2589], ["Ni", "2a", 0, 0, 0], ["C", "4g", 0, 0.1445, 0], ["C", "4i", 0.142, 0, 0.9167], ["C", "4i", 0.3807, 0, 0.4515], ["C", "4i", 0.4184, 0, 0.5956], ["C", "4i", 0.461, 0, 0.3567], ["C", "8j", 0.0415, 0.3088, 0.0587], ["C", "8j", 0.0842, 0.1766, 0.3522], ["C", "8j", 0.1471, 0.1721, 0.2202], ["C", "8j", 0.2384, 0.2667, 0.7603]]}}, "measured": ["Measured at 203 K: a = 11.340 Å, b = 13.155 Å, c = 9.384 Å and β = 98.12° (Schaub et al., Dalton transactions, 2007; COD 7005548). The relaxed volume is 8.8% smaller. In the measured cell, the relaxed fractional coordinates put every atom but H within 0.18 Å of its measured place, and every H within 0.33 Å. A measured place of H is often rough, above all where it was found with X-rays, which hardly see H and put it too near the atom that it is bonded to."], "notes_on_the_results": {"notes": ["DFT reaches this structure both by itself and after a learned potential has taken the relaxation's first steps. No distortion of lower symmetry was looked for, except any that an order of spins or orbitals brings, so the crystal may be unstable against one.", "Its volume ends 9% smaller than in the measured structure from which it began. The calculation leaves out thermal and zero-point expansion.", "The strongest bonds, judged by their lengths, form separate NiC₂₀N₆H₃₂ and C₆H₆ groups, and the shortest contact between those is N–H at 2.33 Å. Between atoms other than H it is N–C at 3.33 Å.", "The formation energy is relative to N₂ molecules, H₂ molecules, ferromagnetic fcc Ni and graphite.", "No moments survive from a start with parallel spins.", "The band gap is direct, at Γ. The valence bands are as high at the zone-boundary point k = (0, 0, 0.5), to within 0.01 eV. Here k is in the reciprocal axes of the conventional cell."]}, "run_times": {"relaxation_and_ground_state": ["The learned potential PET-OMat, first guess at the structure, which DFT may not use (71 atoms): 36 s on 4 vCPUs (AMD EPYC).", "r²SCAN+rVV10 single point, 2 runs (71 atoms, 18 k-points, spin-polarised): 30 to 31 s each on 16 vCPUs (Intel Xeon).", "r²SCAN+rVV10 relaxation, 3 runs (71 atoms): from 25 s (12 k-points, 11 steps) to 45 s (18 k-points, 12 steps) on 16 vCPUs (Intel Xeon), summing to 98 s.", "r²SCAN+rVV10 single point with band energies, 2 runs (71 atoms, 18 k-points): 12 s (bands at 21 k-points) and 28 s (bands at 51 k-points) on 16 vCPUs (Intel Xeon).", "Together these used 55 vCPU-minutes."]}}